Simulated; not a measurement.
{"formula": "Ca2YInO", "space_group": "P4/mmm", "property": "orbital make-up of the electronic states", "method": {"name": "r²SCAN, with Löwdin's projections of the states", "program": "our DFT code", "known_error": "In our tests on 61 crystals, our DFT code and VASP agreed within 0.05 eV on a centre and 1 point on a share nine times in ten, but another choice of orbitals often changes a share by 10 to 60% of itself, and typically moves a centre by 0.1 eV, or by 0.3 for an early metal's d and 0.7 for a metal's p."}, "notes": ["Our DFT code projects the states on free atoms' orbitals, made orthogonal by Löwdin's method, and our own script averages over energy, so counts and shares are approximate.", "A shell's centre is the mean energy of the middle 80% of its filled states, over all its element's atoms, and its marks are the means around their 10% and 90% points. Its count includes its share of the bonds, so a formally empty shell has one too.", "What a shell has below the lowest energy that is counted, as in the 2s bands of N, O and F, is left out, so its count can be short.", "Energies are from the Fermi level, and states are counted down to −12 eV, or −17 for In 5s. A shell may have gaps between its marks, so its centre is a mean and needn't be a level. Weight in a distant band can pull a mark far out, and the centre too.", "Densities of states are of both spins, and are converged to about 5%, except beside narrow peaks and in dips. Those at the Fermi level are averaged over about 0.1 eV, so beside a steep edge they take in its tail.", "The rest of the states lies in shells that aren't named, such as most elements' outer s, or in no orbital, as between the atoms. Most metals' empty p shells aren't projected on, so their neighbours' counts and shares take in part of that weight.", "The empty d shell of Ca is projected on for the shares, and not for the counts.", "The d shells of Ca and Y are wide enough to take in part of the neighbours' states, so their weight in the filled states and at the Fermi level can be too high.", "These states are calculated without spin–orbit coupling, which would split In 5p."], "caution": "The crystal's structure or ground state is in some doubt; see the notes after the results.", "structure": {"cell": {"a": 4.791, "c": 4.857}, "sites": [["Ca", "2e", 0, 0.5, 0.5], ["Y", "1a", 0, 0, 0], ["In", "1c", 0.5, 0.5, 0], ["O", "1b", 0, 0, 0.5]], "relaxed_in": "r²SCAN", "starting_structure": "a calculated one from the Open Quantum Materials Database"}, "values": {"filled_shells": {"Y 4d": {"electrons_per_atom": 1.9, "centre_eV": -2.36, "lower_mark_eV": -5.9, "upper_mark_eV": -0.6}, "In 5s": {"electrons_per_atom": 1.4, "centre_eV": -5.59, "lower_mark_eV": -6.4, "upper_mark_eV": -4.4}, "In 5p": {"electrons_per_atom": 3.4, "centre_eV": -1.45, "lower_mark_eV": -2.5, "upper_mark_eV": -0.7}, "O 2p": {"electrons_per_atom": 5.2, "centre_eV": -5.65, "lower_mark_eV": -6.3, "upper_mark_eV": -5.2}}, "states_at_the_fermi_level_per_eV_per_atom": 0.073, "mean_states_per_eV_per_atom_in_ranges_from_the_fermi_level": {"−1.5 to 0 eV": 0.46, "−0.3 to 0 eV": 0.057, "0 to 0.3 eV": 0.16, "0 to 1.5 eV": 0.56}, "shares_at_the_fermi_level_percent": {"Ca 3d": 42, "Y 4d": 40, "In 5p": 13, "the rest": 4}, "states_at_the_fermi_level_per_eV_per_atom_of_its_element": {"Ca 3d": 0.078, "Y 4d": 0.15, "In 5s": 0.002, "In 5p": 0.047, "O 2p": 0.001}}, "ground_state": {"method": "r²SCAN", "program": "our DFT code", "energy_above_hull_meV_per_atom": 0, "magnetic_order": "none"}, "notes_on_the_results": {"notes": ["Within 1.5 eV of the Fermi level the density of states, per eV and atom and averaged over about 0.1 eV, is highest (0.95) at −1.00 eV. It stays above half of that from −1.23 to −0.58 eV. Within 1.5 eV of the Fermi level it is lowest (0.048) at −0.10 eV.", "The remaining notes are on the crystal's structure and ground state.", "The ground state's bands, in r²SCAN, touch or overlap only slightly, and that functional can close a real gap."]}, "run_times": {"this_property": ["Our DFT code, r²SCAN single point with density of states, 2 runs (5 atoms, 448 k-points, 14×14×14 k-mesh for the density of states): 27 to 40 s each on 4 vCPUs (AMD EPYC).", "Of these, the runs added for the analysis of the shells (methods run: r²SCAN) used 1.8 vCPU-minutes.", "Of these, the runs added for the analysis of the Fermi level (methods run: r²SCAN) used 2.7 vCPU-minutes.", "A calculation may also rest on runs that weren't added for it."]}}